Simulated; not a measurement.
{"property": "capture of carriers at a defect's level", "host": "cubic BN", "formula": "BN", "space_group": "F-43m", "defect": "Cu on a site of B", "symbol": "Cu_B", "level": "(+1/0)", "series": ["Capture at the levels of Cu_B in cubic BN", "Capture at the (+1/0) level of Cu_B in cubic BN, alone and with a neighbouring defect", "Capture at the (+1/0) level of defects on a site of B in cubic BN", "Capture at the (+1/0) level of Cu on a cation's site, in several hosts"], "method": "Every value is calculated by DFT, and not measured, in our plane-wave PAW DFT code. Each is under its method's name: the screened hybrid HSE06; DD-r²SCAN, which is r²SCAN with a share of 1/ε∞ = 0.224 of unscreened exact exchange; the middle-range hybrid HISS; or plain r²SCAN, whose gap is too narrow. The cell has 216 sites, on r²SCAN's lattice, with one mean-value k-point and smooth cutoffs centred on 480 eV (HSE06 and HISS) and 510 eV (DD-r²SCAN and r²SCAN). Each charge's start came from a search of many sites, shapes and spins in r²SCAN and HSE06. HSE06 relaxed those starts. To find two states that a downhill path joins, one charge's structure is then given the other charge and relaxed. Each method relaxed both states at those spins, and followed each along the line through the minima, with closed shells kept unpolarised. Lower electronic states were searched for at both minima's structures, and not at the other points. The points take a looser SCF tolerance than the default, which moved a test's energy by under 0.2 meV. Where the carrier leaves its orbital on the defect, the difference of the two curves is extended as a straight line. Levels have Kumagai and Oba's correction (Phys. Rev. B 89, 195205), and count from that method's own band edges. The ions beyond the cell are added, as a second vibration that a point charge displaces, to the relaxation energies, Huang–Rhys factors, light, barriers and cross-sections. Cross-sections follow Alkauskas, Yan and Van de Walle (Phys. Rev. B 90, 075202), on each method's anharmonic curves. All take HSE06's electron–phonon coupling with the bands within 26 meV of the edge, uncorrected for the cell's charge, and a point charge's Sommerfeld factor at HSE06's harmonic mean mass. That analysis is by our own code. There is no spin–orbit coupling, dispersion term, vibrational entropy or narrowing of the gap by vibrations.", "lab_check": {"result": "This kind missed most of the marks that were set before it was compared with measurements. Only its levels passed. The figures are HSE06's, mostly for Si, Ge and GaN, and no gate oxide or silicon nitride was checked.", "levels": "Passed in HSE06 and DD-r²SCAN, and missed in the other two. 55 of 57 were found, and missed by 0.13 eV on average (10% of the gap), and by up to 0.67. DD-r²SCAN's missed by 0.13, HISS's by 0.18 and r²SCAN's by 0.28. Differences within a host missed by 0.14 eV, which is 90% of their mean size, though those over 0.2 eV had the right sign in 93% of pairs. The only three in oxides (Ga₂O₃ and ZnO) were all about 0.4 eV too shallow (34 to 71% of their depth). HSE06's gaps of GaN and AlN are 8% too narrow, and the other hybrids' 5 to 16% too wide. Oxides' gaps may be further off.", "relaxation_energies": "Missed. 20 were too large by 0.17 eV on average (53% of the measured mean), as an offset and not a factor, and the other hybrids' were larger still. In GaN about 0.07 eV of that comes from how the measured ones are defined. Changes within a host were good to 28%, and those over 0.1 eV had the right sign in 96% of pairs. Ten phonon energies were 37% too low, largely as they leave out the ions beyond the cell.", "light": "Missed. All 16 energies were too low, by 0.45 eV on average (17%; DD-r²SCAN's missed by 12% and HISS's by 11%) and by up to 1.3 in ZnO, though changes over 0.2 eV within a host all had the right sign. Ten widths in GaN were within 11% on average, but their order was unreliable.", "cross_sections": "Missed badly. 30 of 44 got a value. The 16 that release under three times their relaxation energy were off by a median factor of 10, and by up to 10⁵. The other 14 were off by a median factor of about 6,000, and by up to 10¹⁰ or more, nearly all too low, as were all 7 at attractive centres.", "barriers": "Missed. The cross-sections' own had a value for only 11, which missed by 0.02 eV on average, or as much as their size. Of the 16 classical barriers on the curves, 8 were under 0.1 eV, and the rest were 0.12 to 2.3 eV. So a high barrier or a small cross-section here doesn't show that the real capture is slow."}, "known_error": "A random sample, of 69 levels of 25 defects, was repeated in HSE06 in a cell about twice as large, at one k-point. In gaps over 2 eV the levels moved by 0.3% of the gap on average, the relaxation energies by 1.5% of their mean and the barriers by 5% of theirs. In narrower gaps those were 1.3%, 7% and 27%, the last mostly in a few cases. Cross-sections typically moved under twofold, but at worst by over 10⁵ (in Ge). By the later, fuller set of those repeats, about one in nine distances between the minima, and one in seven Huang–Rhys factors, moved by 10% or more. Searching 26 crossings in all coordinates changed their barriers by about 20% of their mean, and lowered 5 by over 0.1 eV. In a small cell, VASP's HSE06 repeated 172 sums of the two relaxation energies to 0.3% of their mean in the wider gaps, and to 0.5% in the narrower. In one more it ended in another electronic state, and was 55% higher. A barrier that rests on an extended curve is rough. Searching 47 defects again, with three times the random moves, found a state that was over 0.1 eV lower at 5 of their 154 stable charges (3%), all in oxides.", "definitions": "Q is the mass-weighted distance along the straight line from the higher charge's minimum (x = 0) to the lower's (x = 1). A charge's relaxation energy is its energy at the other's structure above its own minimum. Its phonon energy is from the cell's curvature along Q about that minimum, and its Huang–Rhys factor counts the phonons in its relaxation. A barrier on the curves is the least classical energy at which the two states meet, with the carrier at its band's edge. Tunnelling or a crossing off the line can make a real activation energy far lower, and a repulsive centre's field adds to it. Marcus's is (released − λ)²/4λ, for the mean relaxation energy λ, where the two are within twofold. A capture is inverted if it releases more than the final charge's relaxation energy. Light's energies are vertical ones, between the level and that band's edge. They're given where they lie in the gap and both charges keep the carrier on the defect, and don't show that it glows. A width is at half height, for a Gaussian. It takes one vibration along the line for all those in the cell, and so is narrower than they would give wherever soft and stiff ones both take part. A cross-section is for direct capture by many phonons alone, into one final structure, and is the coefficient over √(3kT/m), with the density-of-states mass. It leaves out capture through excited or hydrogen-like states, other vibrations, Auger capture and light, so a real one can be far larger. The carrier is taken to be in its band, though many oxides trap holes by themselves. A host's atom between the sites, with an empty site beside it, has sometimes just swung aside by about 1 Å, with its bonds whole. A small v is a vacancy.", "band_gap_eV": {"HSE06": 5.79, "DD-r²SCAN": 6.68, "HISS": 6.65, "r²SCAN": 5.0}, "level_above_valence_band_eV": {"HSE06": 0.7, "DD-r²SCAN": 1.03, "HISS": 0.92, "r²SCAN": 0.45}, "distance_between_the_minima_u½Å": {"HSE06": 0.77, "DD-r²SCAN": 0.68, "HISS": 0.66, "r²SCAN": 0.77}, "longest_move_of_an_atom_Å": {"HSE06": 0.07, "DD-r²SCAN": 0.06, "HISS": 0.05, "r²SCAN": 0.07}, "part_of_each_relaxation_energy_from_ions_beyond_the_cell_eV": 0.15, "states": [{"charge": 1, "net_spin_μB": 3, "structure_in_HSE06": "One Cu lies on a 4-fold site of B, with 4 N at 1.80 Å.", "relaxation_energy_eV": {"HSE06": 0.38, "DD-r²SCAN": 0.39, "HISS": 0.4, "r²SCAN": 0.35}, "phonon_energy_meV": {"HSE06": 57, "DD-r²SCAN": 65, "HISS": 69, "r²SCAN": 53}, "Huang_Rhys_factor": {"HSE06": 5.0, "DD-r²SCAN": 4.5, "HISS": 4.5, "r²SCAN": 4.7}}, {"charge": 0, "net_spin_μB": 2, "structure_in_HSE06": "One Cu lies on a 4-fold site of B, with 4 N at 1.79 to 1.81 Å.", "relaxation_energy_eV": {"HSE06": 0.38, "DD-r²SCAN": 0.4, "HISS": 0.42, "r²SCAN": 0.36}, "phonon_energy_meV": {"HSE06": 58, "DD-r²SCAN": 69, "HISS": 72, "r²SCAN": 55}, "Huang_Rhys_factor": {"HSE06": 4.9, "DD-r²SCAN": 4.6, "HISS": 4.6, "r²SCAN": 4.7}}], "electron_capture": {"reaction": "Cu_B(+1) + e⁻ → Cu_B(0)", "centre": "attractive", "energy_released_eV": {"HSE06": 5.09, "DD-r²SCAN": 5.65, "HISS": 5.74, "r²SCAN": 4.54}, "barrier_rests_on_an_extended_curve_in": "HSE06, DD-r²SCAN, HISS and r²SCAN", "barrier_on_the_curves_eV": {"HSE06": "over 2.5", "DD-r²SCAN": "over 2.5", "HISS": "over 2.5", "r²SCAN": "over 2.5"}, "Marcus's_barrier_eV": {"HSE06": "over 2.5", "DD-r²SCAN": "over 2.5", "HISS": "over 2.5", "r²SCAN": "over 2.5"}, "emitted_light_eV": {"HSE06": 4.71, "DD-r²SCAN": 5.25, "HISS": 5.32, "r²SCAN": 4.19}, "its_width_at_0_K_eV": {"HSE06": 0.44, "DD-r²SCAN": 0.48, "HISS": 0.49, "r²SCAN": 0.44}, "absorbed_light_that_frees_the_carrier_eV": {"HSE06": 5.47, "DD-r²SCAN": 6.04, "HISS": 6.13, "r²SCAN": 4.9}, "doubts_on_the_cross_section": "In HSE06 the capture releases over three times its relaxation energy, where one vibration gives far too little, and other routes usually take over. An attractive centre often captures much faster through its hydrogen-like states.", "direct_multiphonon_cross_section_at_300_K_cm²": {"HSE06": "under 1e-24", "DD-r²SCAN": "under 1e-24", "HISS": "under 1e-24", "r²SCAN": "under 1e-24"}, "in_HSE06": {"coupling_eV_per_u½Å": 0.025, "coupling_taken_at": "Cu_B(0)", "Sommerfeld_factor_at_300_K": 14.0}}, "hole_capture": {"reaction": "Cu_B(0) + h⁺ → Cu_B(+1)", "centre": "neutral", "energy_released_eV": {"HSE06": 0.7, "DD-r²SCAN": 1.03, "HISS": 0.92, "r²SCAN": 0.45}, "barrier_on_the_curves_eV": {"HSE06": 0.07, "r²SCAN": 0.01}, "Marcus's_barrier_eV": {"HSE06": 0.07, "DD-r²SCAN": 0.25, "HISS": 0.16, "r²SCAN": 0.01}, "emitted_light_eV": {"HSE06": 0.32, "DD-r²SCAN": 0.64, "HISS": 0.52, "r²SCAN": 0.1}, "its_width_at_0_K_eV": {"DD-r²SCAN": 0.46}, "absorbed_light_that_frees_the_carrier_eV": {"HSE06": 1.08, "DD-r²SCAN": 1.43, "HISS": 1.33, "r²SCAN": 0.81}, "direct_multiphonon_cross_section_at_300_K_cm²": {"HSE06": 1.3e-15, "DD-r²SCAN": 1.1e-16, "HISS": 3e-16, "r²SCAN": 3.2e-15}, "its_range_among_the_hybrids_in_decades": 1.1, "in_HSE06": {"coupling_eV_per_u½Å": 0.051, "coupling_taken_at": "Cu_B(+1)", "Sommerfeld_factor_at_300_K": 1.0, "coefficient_at_300_K_cm³_per_s": 1.6e-08, "cross_section_cm²": {"150 K": 1.7e-15, "450 K": 1.2e-15}, "its_activation_energy_near_300_K_eV": -0.01}}, "agreement_between_methods": {"the_level_lies": {"in the gap's lower half": "HSE06, DD-r²SCAN, HISS and r²SCAN"}, "the_lower_barrier_on_the_curves_is": {"the hole's": "HSE06, DD-r²SCAN, HISS and r²SCAN"}, "the_electron's_capture_is": {"inverted": "HSE06, DD-r²SCAN, HISS and r²SCAN"}, "the_hole's_capture_is": {"inverted": "HSE06, DD-r²SCAN, HISS and r²SCAN"}, "range_of_λ_among_the_hybrids_as_percent_of_its_mean": 7}, "atoms_in_HSE06": {"orbital_that_takes_the_carrier": "By Löwdin's projections at x = 0.5 and one k-point, which can make like atoms differ, it has 32% on N1 (mostly p), 26% on Cu1 (mostly d) and 16% on N3 (mostly p), and 3% on the half of the atoms that is furthest from the defect.", "bonds_and_near_distances_that_change_most_Å_from_+1_to_0": ["B4–N1 1.542 → 1.492", "N3–B1 1.541 → 1.495", "N6–B5 1.555 → 1.533", "B3–N1 1.542 → 1.520", "B2–N1 1.542 → 1.521", "B3–N5 1.567 → 1.587"], "columns": "atom | place at x = 0, in Å from the defect's middle | move to x = 1, in Å | moments at x = 0 and 1, in μB | Bader charges likewise", "nearest_atoms": ["Cu1 | 0.00 0.00 0.00 | -0.01 -0.01 0.07 | 0.89 0.83 | 1.06 1.06", "N1 | -1.04 -1.04 1.04 | -0.04 -0.04 -0.01 | 0.33 0.07 | -1.86 -2.12", "N2 | 1.04 -1.04 -1.04 | -0.01 0.03 0.01 | 0.33 0.26 | -1.87 -1.94", "N3 | 1.04 1.04 1.04 | 0.03 0.03 -0.04 | 0.33 0.16 | -1.87 -2.03", "N4 | -1.04 1.04 -1.04 | 0.03 -0.01 0.01 | 0.33 0.26 | -1.87 -1.94", "B1 | 1.84 1.84 0.00 | 0.01 0.01 0.01 | 0.01 0.00 | 2.24 2.25", "B2 | -1.85 0.00 1.85 | 0.00 -0.04 -0.01 | 0.01 0.01 | 2.24 2.24", "B3 | 0.00 -1.85 1.85 | -0.04 0.00 -0.01 | 0.01 0.01 | 2.24 2.24", "B4 | -1.85 -1.85 0.00 | -0.01 -0.01 0.03 | 0.01 0.00 | 2.24 2.25", "N5 | 0.90 -0.91 2.71 | -0.01 0.01 -0.01 | 0.01 0.00 | -2.23 -2.23", "N6 | -2.73 -2.73 0.91 | -0.02 -0.02 0.00 | 0.03 0.00 | -2.22 -2.24", "B5 | -3.63 -3.63 0.00 | -0.01 -0.01 0.00 | 0.00 0.00 | 2.24 2.24"]}, "curves_in_HSE06": {"columns": "x | Q in u½Å | the cell's energy in eV above its own minimum, of Cu_B(+1) | of Cu_B(0). Brackets mark a point that the curve leaves out, as one charge's electrons are changing their state there or before it, and a dash one that wasn't obtained.", "points": ["-3.45 | -2.65 | 2.594 | –", "-2.51 | -1.93 | 1.395 | –", "-1.63 | -1.26 | 0.596 | –", "-0.78 | -0.60 | 0.138 | (0.488)", "0.00 | 0.00 | 0.000 | 0.230", "0.25 | 0.19 | 0.014 | 0.132", "0.50 | 0.38 | 0.057 | 0.059", "0.75 | 0.58 | 0.129 | 0.015", "1.00 | 0.77 | 0.231 | 0.000", "1.77 | 1.36 | 0.725 | 0.144", "2.56 | 1.97 | (1.513) | 0.609", "3.35 | 2.57 | (2.417) | 1.411", "4.15 | 3.19 | – | 2.613"]}, "host_crystal": {"primitive_cell_Å": ["1.8049 -1.8049 0.0000", "-1.8049 0.0000 -1.8049", "1.8049 1.8049 0.0000"], "supercell_matrix": [[-3, 0, 3], [-3, 0, -3], [-3, -6, -3]], "nearest_image_Å": 10.8, "means_over_directions_in_r²SCAN": {"optical_permittivity": 4.46, "static_permittivity": 6.93, "mean_longitudinal_optical_phonon_meV": 161}, "masses_of_one_band_and_valley_in_HSE06": {"electron": {"density_of_states": 0.41, "harmonic_mean": 0.37}, "hole": {"density_of_states": 1.0, "harmonic_mean": 0.49}}}, "run_times": ["HSE06 relaxation and search for lower electronic states in our DFT code, 3 runs (216 atoms): 19 to 35 s each on one H100.", "HSE06 in our DFT code: both charges' relaxations, the points of both curves, and the searches for lower electronic states (216 atoms): 203 s on one H100.", "HSE06 relaxation of the perfect supercell, and band edges in the primitive cell, in our DFT code (216 atoms): 10 s on one H100.", "HSE06 electron–phonon couplings with the band edges in our DFT code (216 atoms): 100 s on one H100.", "DD-r²SCAN in our DFT code: both charges' relaxations, the points of both curves, and the searches for lower electronic states (216 atoms): 228 s on one H100.", "DD-r²SCAN relaxation of the perfect supercell, and band edges in the primitive cell, in our DFT code (216 atoms): 12 s on one H100.", "HISS in our DFT code: both charges' relaxations, the points of both curves, and the searches for lower electronic states (216 atoms): 278 s on one H100.", "HISS relaxation of the perfect supercell, and band edges in the primitive cell, in our DFT code (216 atoms): 22 s on one H100.", "r²SCAN in our DFT code: both charges' relaxations, the points of both curves, and the searches for lower electronic states (216 atoms): 653 s on 32 vCPUs (AMD EPYC 9755).", "r²SCAN relaxation of the perfect supercell, and band edges in the primitive cell, in our DFT code (216 atoms): 12 s on 32 vCPUs (AMD EPYC 9755)."]}